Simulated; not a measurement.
{"film": "amorphous Ga–Zn oxide (Ga:Zn = 1:1)", "defect": "an oxygen vacancy", "method": "Plane-wave PAW DFT in VASP 6.6.1, with the potentials In_d, Ga_d_GW, Zn, O and H, at 450 eV, in a periodic amorphous cell of about 72 metal atoms, made self-consistent at the one k-point (¼, ¼, ¼). Each run begins with a rough one in PBEsol, which in a charged cell gives a BRMIX warning, as it starts from neutral atoms. Every run is a single point at a structure that r²SCAN relaxed in our DFT code, in a cell that a learned potential had quenched. A defect's structure is a minimum from a search about one site. It needn't be the lowest there, nor its charge the stable one. The cell has one defect for about 100 O, and a uniform background cancels any charge. Its O are matched to the perfect film's by the least movement, which also names any vacant site, and a distance from the defect is from the nearest of that site and its H. r²SCAN and LAK are meta-GGAs, and HSE06 is a screened hybrid. A hyperfine coupling, as ESR or ENDOR sees it, is between the cell's one unpaired electron and a nucleus, with the atoms at rest, scalar relativity and no spin–orbit coupling. It has an isotropic (Fermi contact) part and a dipolar one, and its principal values include both. The core's polarisation is included for O, and left out for the metals. The nuclear g-factors are 5.586 for ¹H, −0.758 for ¹⁷O, 1.231 for ¹¹⁵In, 1.344 for ⁶⁹Ga and 0.350 for ⁶⁷Zn, from PySCF's table. An atom's spin is that within its own sphere, so the atoms' spins add up to less than one, and H's small sphere holds only about 37% of a neutral H atom's. The spread is the share of the atoms over which the spin lies, by the participation ratio of their spins' sizes. The pattern's standard deviation is that in field of all the ESR lines together, resolved splittings included, from the couplings of all the cell's In, Ga and H, taken as those isotopes, over all directions, at a g of 2 and in a much greater field. It isn't one line's width, and where one nucleus gives most of it, ESR may see separate lines. In, Ga and Zn count as bonded to O within 2.65, 2.35 and 2.5 Å, and to H within 2.45, 2.2 and 2.25, and H to O within 1.3.", "film's_making": "The film is modelled by 8 cubic, periodic and stoichiometric cells of 162 atoms, with no surface and no hydrogen of their own. A learned potential cooled each from a melt, at 10 K/ps from 1,900 to 700 K, at no pressure. r²SCAN relaxed the cells to zero pressure, though a cube keeps a shear stress of about 1 GPa, and aged them: it put a vacancy (neutral, and +2) or a proton at each O, or a hydride beside each metal atom, relaxed, undid that and relaxed again, and kept any form that was over 0.04 eV lower with no O–O or metal–metal bond. A wider search can still find lower ones. A sputtered or ALD film isn't made so, and its structure may differ.", "known_errors": "Such a form is almost never the stable one, and many sites have none. Of about 2,100, 99% lay over the mean of the two neighbouring charges in HSE06, and a neutral H atom by 1.7 to 3.2 eV. In eight small radicals in r²SCAN, each element's largest principal values were on average within 3% of those of PySCF with all electrons. In another, whose spin lies in a p orbital of O, r²SCAN's isotropic part there was 50% too large, and HSE06's 4%. At a Zn with spin in its d shell, the core's term that is left out can exceed the isotropic coupling. In six defects' cells in r²SCAN, four k-points moved the largest isotropic coupling by at most 3%, though in three the gap closed, so a larger cell, which wasn't tried, might not hold the electron so. LAK's and HSE06's values are at r²SCAN's structure, and would differ at their own. No second code has repeated a film.", "lab_check": "Against the largest principal values at ten nuclei, of interstitial Zn in ZnSe, H in CaF₂, muonium in MgO and the radicals ZnH, GaO and InO, HSE06's median miss was 5%, with eight within 30%, which passes our bars of 15% and three quarters. r²SCAN's was 5%, and LAK's 6%. But the only Ga and In among them, in GaO and InO, were 46 and 68% too small in HSE06, 30 and 44% in r²SCAN, and 10 and 12% in LAK. We found no measured coupling of a vacancy, or in a film.", "series": "Hyperfine couplings: oxygen vacancies in amorphous Ga–Zn oxide (Ga:Zn = 1:1)", "cell": {"name": "cell 2, site 98", "atoms_with_no_defect": "Ga36 Zn36 O90", "side_Å": 12.53, "film's_density_g/cm³": 5.17}, "charge": "+1", "metals_about_the_vacant_site_in_the_perfect_film": "GaZn3", "atoms_within_4_Å_of_the_defect_or_described_below,_by_their_numbers_in_this_cell,_xyz_in_Å": "the vacant site: 0.00 0.00 0.00; Ga 6: -0.95 -1.39 0.89; Zn 47: 1.98 -0.75 -1.37; Zn 60: 1.13 2.31 0.28; Zn 44: -1.26 -0.90 -2.25; O 150: -1.89 -1.88 -0.64; O 141: 2.16 1.42 -1.10; O 112: 2.71 -0.79 0.52; O 75: 0.51 -0.61 -2.86; O 85: -2.53 -0.75 1.78; O 83: -2.45 2.10 0.15; O 149: -0.26 2.45 -2.39; O 157: -0.27 -2.88 1.86; O 136: 1.55 -2.70 -1.54; O 84: 2.44 1.98 1.68; Ga 35: 2.95 0.25 1.99; O 146: 0.01 3.70 0.72; Ga 13: -3.36 1.00 1.39; O 76: -2.76 0.38 -2.62; Ga 30: 1.55 2.45 -2.53; Zn 63: 0.33 -1.87 3.47; Zn 51: -1.11 1.19 3.64; Ga 21: -2.77 -3.17 -1.72; Zn 56: -1.48 -4.64 1.82; Zn 57: -3.52 -1.48 3.36", "about_this_form": ["The perfect film here is a lower form of the cell, to which the search for this defect led."], "electrons": "one more than O²⁻, OH⁻, H⁻ and H₂ need", "spin's_spread": {"r²SCAN": 0.024, "LAK": 0.026, "HSE06": 0.022}, "atom_with_the_most_spin_in_its_sphere": {"r²SCAN": "Ga 6", "LAK": "Ga 6", "HSE06": "Ga 6"}, "nuclei,_which_are_any_H_and_the_atoms_with_the_most_spin_or_contact_density": [{"nucleus": "⁶⁹Ga of atom 6", "neighbours": "O at 1.86, 1.90 and 1.92 Å; nearest metal Zn at 2.92 Å", "from_the_defect_Å": 1.91, "in_the_perfect_film": "O at 1.82, 1.86, 1.87 and 1.90 Å; nearest metal Zn at 2.76 Å", "moved_from_there_Å": 0.07, "spin_in_s,_p_and_d": {"r²SCAN": "0.164 0.120 0.001", "LAK": "0.167 0.116 -0.001", "HSE06": "0.170 0.121 0.005"}, "isotropic_coupling_MHz": {"r²SCAN": 3202, "LAK": 3334, "HSE06": 3303}, "principal_values_MHz": {"r²SCAN": [3126, 3128, 3351], "LAK": [3255, 3256, 3491], "HSE06": [3225, 3226, 3458]}}, {"nucleus": "¹⁷O of atom 157", "neighbours_(and_how_many_O_each_metal_has)": "Ga at 1.90 Å (3 O), Zn at 1.99 Å (4 O), Zn at 2.04 Å (4 O), Zn at 2.13 Å (4 O)", "from_the_defect_Å": 3.44, "in_the_perfect_film": "Ga at 1.82 Å (4 O), Zn at 1.92 Å (4 O), Zn at 1.96 Å (4 O)", "moved_from_there_Å": 0.42, "spin_in_s,_p_and_d": {"r²SCAN": "0.008 0.063 0.000", "LAK": "0.008 0.067 0.000", "HSE06": "0.009 0.061 0.000"}, "isotropic_coupling_MHz": {"r²SCAN": -77, "LAK": -78, "HSE06": -79}, "principal_values_MHz": {"r²SCAN": [-64, -64, -102], "LAK": [-66, -66, -103], "HSE06": [-65, -66, -104]}}, {"nucleus": "¹⁷O of atom 85", "neighbours_(and_how_many_O_each_metal_has)": "Ga at 1.92 Å (3 O), Ga at 1.97 Å (5 O), Zn at 2.01 Å (4 O), Zn at 2.08 Å (5 O)", "from_the_defect_Å": 3.18, "in_the_perfect_film": "Ga at 1.90 Å (4 O), Ga at 1.97 Å (5 O), Zn at 2.01 Å (4 O), Zn at 2.12 Å (5 O)", "moved_from_there_Å": 0.11, "spin_in_s,_p_and_d": {"r²SCAN": "0.007 0.051 0.000", "LAK": "0.007 0.055 0.000", "HSE06": "0.007 0.050 0.000"}, "isotropic_coupling_MHz": {"r²SCAN": -61.9, "LAK": -63.5, "HSE06": -63.5}, "principal_values_MHz": {"r²SCAN": [-51.3, -51.4, -83.0], "LAK": [-53.1, -53.2, -84.3], "HSE06": [-52.9, -53.2, -84.3]}}, {"nucleus": "⁶⁹Ga of atom 21", "neighbours": "O at 1.87, 1.89, 1.91, 1.96 and 2.14 Å; nearest metal Zn at 2.78 Å", "from_the_defect_Å": 4.55, "in_the_perfect_film": "O at 1.88, 1.88, 1.91, 1.92 and 2.19 Å; nearest metal Zn at 2.82 Å", "moved_from_there_Å": 0.07, "spin_in_s,_p_and_d": {"r²SCAN": "0.004 0.004 0.002", "LAK": "0.004 0.004 0.002", "HSE06": "0.004 0.004 0.002"}, "isotropic_coupling_MHz": {"r²SCAN": 78.3, "LAK": 70.9, "HSE06": 71.1}, "principal_values_MHz": {"r²SCAN": [74.5, 75.1, 85.2], "LAK": [67.0, 67.5, 78.2], "HSE06": [67.3, 67.8, 78.0]}}, {"nucleus": "⁶⁷Zn of atom 56", "neighbours": "O at 1.91, 1.94, 2.00 and 2.13 Å; nearest metal Zn at 2.77 Å", "from_the_defect_Å": 5.2, "in_the_perfect_film": "O at 1.89, 1.89, 2.04 and 2.22 Å; nearest metal Zn at 2.71 Å", "moved_from_there_Å": 1.02, "spin_in_s,_p_and_d": {"r²SCAN": "0.002 0.002 0.002", "LAK": "0.002 0.002 0.002", "HSE06": "0.002 0.002 0.001"}, "isotropic_coupling_MHz": {"r²SCAN": 9.2, "LAK": 8.1, "HSE06": 7.9}, "principal_values_MHz": {"r²SCAN": [8.4, 8.7, 10.6], "LAK": [7.3, 7.6, 9.5], "HSE06": [7.2, 7.4, 9.1]}}, {"nucleus": "⁶⁷Zn of atom 57", "neighbours": "O at 1.96, 1.97, 1.99 and 2.01 Å; nearest metal Zn at 2.86 Å", "from_the_defect_Å": 5.09, "in_the_perfect_film": "O at 1.97, 1.97, 2.01 and 2.01 Å; nearest metal Zn at 2.89 Å", "spin_in_s,_p_and_d": {"r²SCAN": "0.002 0.002 0.001", "LAK": "0.002 0.002 0.001", "HSE06": "0.002 0.002 0.001"}, "isotropic_coupling_MHz": {"r²SCAN": 8.5, "LAK": 7.7, "HSE06": 7.6}, "principal_values_MHz": {"r²SCAN": [7.9, 8.1, 9.5], "LAK": [7.1, 7.3, 8.8], "HSE06": [7.1, 7.2, 8.5]}}], "ESR_pattern's_standard_deviation_mT": {"whole": {"r²SCAN": 128.0, "LAK": 133.3, "HSE06": 132.0}, "without_the_nucleus_that_adds_most": {"r²SCAN": 3.2, "LAK": 2.9, "HSE06": 2.9}}, "run_times": ["r²SCAN single point with spin, and hyperfine couplings, in VASP (161 atoms): 935 s on 16 vCPUs (AMD EPYC).", "LAK single point with spin, and hyperfine couplings, in VASP (161 atoms): 2,269 s on 16 vCPUs (AMD EPYC).", "HSE06 single point with spin, and hyperfine couplings, in VASP (161 atoms): 3,789 s on 32 vCPUs (AMD EPYC)."]}